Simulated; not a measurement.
{"series": "adsorption of a growth species, as the reaction changes (crystal: InN; face: (0001); cover: H; with one top atom in four uncovered)", "what_changes": "the reaction", "about": "These values are gathered from the members' own records, and the series may have further members that aren't given here. A pair of members is compared in the methods that have both. The methods disagree on it if two put it in opposite orders, each by more than any stated margin, and it's otherwise too close to tell if one is within that margin. Signs are counted likewise. A percentage is null where the mean size is within the margin. Agreement between methods doesn't show that they're right.", "quantities": [{"quantity": "the adsorption energy, in eV", "methods_and_checks": ["Plane-wave PAW DFT on slabs in the DFT code, with no zero-point terms. A learned potential proposed the structures, r²SCAN+rVV10 converged them, and any other method is a single point on those. This sort of step hasn't been checked against measurements. Where 17 of our saddles' energies from the gas were set against experiments, mostly for small molecules on silicon and metals, r²SCAN+rVV10 was off by 0.38 eV on average (70% of their mean size), and too low in 16. On the same structures the error was 0.30 eV (55%) in rev-vdW-DF2, 0.28 eV (51%) in RPBE. RPBE has no dispersion term, so can put a state that dispersion binds, as it does a large adsorbed molecule, far too high. The methods' agreement is therefore also counted without it."], "members": [{"member": "AlCH₃(g) → AlCH₃*", "r²SCAN+rVV10": -3.19, "HSE06-D3(BJ)": -3.16, "rev-vdW-DF2": -2.77, "RPBE": -2.37}, {"member": "GaCH₃(g) → GaCH₃*", "r²SCAN+rVV10": -2.6, "HSE06-D3(BJ)": -2.57, "rev-vdW-DF2": -2.15, "RPBE": -1.65}, {"member": "GaCl(g) → GaCl*", "r²SCAN+rVV10": -1.82, "HSE06-D3(BJ)": -1.92, "rev-vdW-DF2": -1.55, "RPBE": -0.93, "ωB97M-V": -1.62}, {"member": "GaH(g) → GaH*", "r²SCAN+rVV10": -2.64, "HSE06-D3(BJ)": -2.58, "rev-vdW-DF2": -2.17, "RPBE": -1.72}, {"member": "InCH₃(g) → InCH₃*", "r²SCAN+rVV10": -2.39, "HSE06-D3(BJ)": -2.42, "rev-vdW-DF2": -1.98, "RPBE": -1.41}], "agreement": {"margin": 0.03, "all methods but RPBE": {"on_each_member's_sign": {"agree": 5, "disagree": 0}, "on_each_pair's_order": {"agree": 9, "disagree": 0, "too_close_to_tell": 1}}, "all methods": {"on_each_member's_sign": {"agree": 5, "disagree": 0}, "on_each_pair's_order": {"agree": 9, "disagree": 0, "too_close_to_tell": 1}}, "HSE06-D3(BJ) against r²SCAN+rVV10": {"on_each_member's_sign": {"agree": 5, "disagree": 0}, "on_each_pair's_order": {"agree": 9, "disagree": 0, "too_close_to_tell": 1}, "mean_difference": -0.002, "mean_absolute_difference_as_percent_of_the_mean_size": 2.0, "mean_absolute_difference_in_changes_between_members_as_percent_of_their_mean_size": 12.7}, "rev-vdW-DF2 against r²SCAN+rVV10": {"on_each_member's_sign": {"agree": 5, "disagree": 0}, "on_each_pair's_order": {"agree": 9, "disagree": 0, "too_close_to_tell": 1}, "mean_difference": 0.404, "mean_absolute_difference_as_percent_of_the_mean_size": 16.0, "mean_absolute_difference_in_changes_between_members_as_percent_of_their_mean_size": 14.7}, "RPBE against r²SCAN+rVV10": {"on_each_member's_sign": {"agree": 5, "disagree": 0}, "on_each_pair's_order": {"agree": 10, "disagree": 0}, "mean_difference": 0.912, "mean_absolute_difference_as_percent_of_the_mean_size": 36.1, "mean_absolute_difference_in_changes_between_members_as_percent_of_their_mean_size": 12.7}}}]}